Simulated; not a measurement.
{"formula": "V2CrPtN", "space_group": "P4/mmm", "property": "relaxed structure and formation energy", "method": {"name": "r²SCAN", "program": "dft", "known_error": "On magnetic metals in our tests, it missed measured formation enthalpies by 0.08 eV per atom and volumes by 2% on average. Its competing phases and elements may have used any of our builds. Put on one zero, their energies agreed within 0.13 meV per atom in nine of ten, but about one magnetic run in fifty ended in another state."}, "notes": ["A learned potential took the relaxation's first steps, and DFT finished it. No distortion of lower symmetry was looked for, except any that an order of spins or orbitals brings, so the crystal may be unstable against one.", "The values with spin–orbit coupling rest on a further run, with no atom moved and the spins started along c. All the others leave it out.", "The hull is built from a list of measured and predicted phases of these elements, in the same method. Most of those were relaxed by a learned potential and then loosely by DFT, which in a few left the potential's cell as it was.", "In our tests the cohesive energies of 22 transition metals missed by 0.4 eV per atom on average, and a compound carries its elements' errors in proportion.", "The states at the Fermi level are averaged over about 0.1 eV.", "Our list of phases has no other structure of this formula, so none was compared.", "r²SCAN can give a metal moments that are too large, or that the real one lacks, and can choose the wrong order."], "structure": {"cell": {"a": 3.929, "c": 3.957}, "sites": [["V", "2e", 0, 0.5, 0.5], ["Cr", "1a", 0, 0, 0], ["Pt", "1c", 0.5, 0.5, 0], ["N", "1b", 0, 0, 0.5]], "relaxed_in": "r²SCAN", "before_relaxation": {"source": "a calculated one from the Open Quantum Materials Database", "space_group": "P4/mmm", "cell": {"a": 3.923, "c": 3.858}, "sites": [["V", "2e", 0, 0.5, 0.5], ["Cr", "1a", 0, 0, 0], ["Pt", "1c", 0.5, 0.5, 0], ["N", "1b", 0, 0, 0.5]]}}, "values": {"formation_energy_eV_per_atom": -0.79, "energy_above_hull_meV_per_atom": 57, "cohesive_energy_eV_per_atom": 5.45, "band_gap_eV": 0.0, "states_at_fermi_level_per_eV_per_atom": 0.69, "unenhanced_sommerfeld_coefficient_mJ_per_K2_per_mol_of_atoms": 1.62, "density_g_per_cm3": 9.87, "volume_Å3_per_atom": 12.21, "magnetic_order": "ferrimagnetic", "kind_of_order_is_decided_in_this_method": true, "net_moment_μB_per_formula_unit": 0.02, "formation_energy_with_spin_orbit_eV_per_atom": -0.788, "band_gap_with_spin_orbit_eV": 0.0, "states_at_fermi_level_with_spin_orbit_per_eV_per_atom": 0.71, "dimensions_of_bonding": 3, "is_polar": false, "nearest_neighbours_Å": {"V–N": 1.96, "Cr–N": 1.98, "Cr–Pt": 2.78}, "neighbours": {"V": "2 N at 1.96 Å (180° apart), 4 V at 2.78 Å, 4 Cr at 2.79 Å and 4 Pt at 2.79 Å", "Cr": "2 N at 1.98 Å (180° apart), 4 Pt at 2.78 Å and 8 V at 2.79 Å", "Pt": "4 Cr at 2.78 Å and 8 V at 2.79 Å [cuboctahedron]", "N": "4 V at 1.96 Å and 2 Cr at 1.98 Å [NV₄Cr₂ octahedron]"}, "shortest_distances_of_other_pairs_Å": {"Cr–Cr": 3.93, "Pt–Pt": 3.93}, "lowest_mixture_of_other_formulas": [{"formula": "V2N", "space_group": "P-31m", "share_of_atoms": 0.6, "formation_energy_eV_per_atom": -1.094, "structure_is_from": "the Materials Project"}, {"formula": "CrPt", "space_group": "P4/mmm", "share_of_atoms": 0.4, "formation_energy_eV_per_atom": -0.477, "structure_is_from": "the Materials Project"}], "energy_above_that_mixture_meV_per_atom": 57}, "notes_on_the_results": {"notes": ["The formation energy is relative to bcc V, antiferromagnetic bcc Cr, fcc Pt and N₂ molecules."]}, "run_times": {"relaxation_and_ground_state": ["The learned potential PET-OMat, first guess at the structure, which DFT may not use (5 atoms): 10 s on 4 vCPUs (AMD EPYC).", "r²SCAN single point (5 atoms, 150 k-points, spin-polarised): 52 s on 4 vCPUs (AMD EPYC).", "r²SCAN relaxation (5 atoms, 640 k-points, spin-polarised, 6 steps): 32 s on 4 vCPUs (AMD EPYC).", "r²SCAN relaxation (10 atoms, 7×7×7 k-mesh, spin-polarised, 6 steps): 21 s on 16 vCPUs (AMD EPYC).", "r²SCAN single point, 13 runs: from 5 s (5 atoms, 500 k-points, light settings) to 32 s (10 atoms, 320 k-points, spin-polarised, light settings) on 4 vCPUs (AMD EPYC), summing to 3.3 min.", "r²SCAN single point, 2 runs (10 atoms, spin-polarised): 10 s (300 k-points, light settings) and 20 s (9×9×9 k-mesh) on 16 vCPUs (AMD EPYC).", "r²SCAN single point with band energies (5 atoms, 1,400 k-points, bands at 307 k-points, spin-polarised): 11 s on 16 vCPUs (AMD EPYC).", "r²SCAN single point with density of states (5 atoms, 384 k-points, 3,072-point k-mesh for the density of states, spin-polarised): 20 s on 4 vCPUs (AMD EPYC).", "r²SCAN+SOC single point with density of states (5 atoms, 384 k-points, 3,072-point k-mesh for the density of states): 32 s on 16 vCPUs (AMD EPYC).", "Together these used 46 vCPU-minutes."]}}